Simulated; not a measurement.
{"formula": "Cu3In3O8", "space_group": "P2_1/c", "property": "phonon spectrum", "method": {"name": "harmonic phonons by finite displacements in r²SCAN", "program": "The DFT code for the forces and phonopy 4.13 for the interpolation, with our own scripts for the force constants and sums", "known_error": "In our tests of r²SCAN on magnetic insulators, mostly with a U, the highest optical frequency at Γ, without any longitudinal shift, was typically 1% from the measured one and at worst 35% (17 crystals), and the entropy, which lacks the spins' part, up to 22% too low (4)."}, "notes": ["The force constants are from frozen waves at 8 distinct wavevectors, on a superlattice that is at least 11 Å across.", "The LO–TO splitting is from Born charges and ε∞ found by perturbation theory with PBEsol+U, on the crystal as relaxed in PBEsol+U, with a U of 7 eV on Cu, so the longitudinal modes and the highest frequency are less sure than the rest.", "The optical frequencies at Γ are without the shift of the longitudinal modes.", "The sums over the modes are given whether or not the crystal survives to each temperature, and leave out anharmonicity, thermal expansion and the spins' part.", "An instability between the calculated wavevectors could be missed, as could a weak one to a uniform strain.", "The Debye temperature is that of a Debye spectrum with the same mean frequency, and can lie far from the usual one, which rests on the sound waves.", "The dispersion's lines are in the reciprocal axes of the conventional cell, and run from Γ up to the wave that doubles the primitive cell. A point with * is interpolated, which is least sure for the lowest branches, and can make a real mode imaginary. At ζ = 0 the longitudinal modes have their shift for that direction.", "Wavevectors q are in the reciprocal axes of the conventional cell.", "The remaining notes are on the crystal's structure and ground state.", "r²SCAN can choose the wrong magnetic order, or give one to a crystal that really has none."], "caution": "The crystal's structure or ground state is in some doubt; see the notes after the results.", "values": {"has_imaginary_modes": false, "highest_frequency_cm-1": 684, "optical_frequencies_at_gamma_cm-1": [77, 87, 96, 98, 98, 99, 106, 106, 123, 130, 135, 138, 151, 160, 166, 170, 174, 177, 181, 181, 182, 196, 201, 203, 219, 220, 221, 225, 244, 245, 253, 261, 276, 285, 298, 311, 330, 335, 335, 341, 348, 367, 369, 374, 379, 388, 388, 394, 402, 412, 413, 414, 425, 433, 442, 451, 455, 463, 471, 474, 478, 486, 490, 492, 513, 535, 548, 549, 552, 563, 569, 576, 577, 578, 599, 611, 616, 622, 632, 644, 648], "highest_longitudinal_frequency_at_gamma_cm-1": 665, "frequencies_at_zone_boundary_cm-1": {"q = (0, 1/2, 0)": [44, 44, 51, 51, 88, 88, 98, 98, 103, 103, 123, 123, 136, 136, 143, 143, 154, 154, 166, 166, 179, 179, 180, 180, 199, 199, 212, 212, 217, 217, 234, 234, 253, 253, 278, 278, 287, 287, 329, 329, 332, 332, 341, 341, 365, 365, 382, 382, 391, 391, 403, 403, 416, 416, 420, 420, 446, 446, 452, 452, 469, 469, 476, 476, 489, 489, 504, 504, 541, 541, 553, 553, 565, 565, 578, 578, 588, 588, 614, 614, 626, 626, 654, 654], "q = (1/2, 0, 0)": [66, 69, 88, 97, 99, 103, 107, 108, 109, 125, 125, 128, 130, 132, 135, 138, 147, 152, 155, 168, 175, 176, 181, 187, 190, 199, 203, 205, 211, 225, 239, 240, 249, 252, 260, 262, 290, 298, 316, 333, 335, 339, 346, 365, 366, 368, 372, 376, 382, 397, 397, 398, 408, 409, 412, 422, 424, 431, 451, 456, 463, 468, 472, 480, 483, 495, 496, 509, 530, 539, 544, 549, 567, 587, 589, 590, 591, 595, 613, 624, 642, 644, 665, 684], "q = (0, 0, 1/2)": [73, 73, 81, 81, 101, 101, 103, 103, 110, 110, 119, 119, 134, 134, 140, 140, 149, 149, 156, 156, 174, 174, 186, 186, 204, 204, 210, 210, 226, 226, 228, 228, 249, 249, 269, 269, 277, 277, 319, 319, 336, 336, 349, 349, 362, 362, 381, 381, 396, 396, 406, 406, 423, 423, 434, 434, 436, 436, 464, 464, 471, 471, 476, 476, 478, 478, 497, 497, 538, 538, 560, 560, 564, 564, 571, 571, 595, 595, 614, 614, 626, 626, 646, 646], "q = (1/2, 1/2, 0)": [80, 80, 92, 92, 97, 97, 103, 103, 112, 112, 122, 122, 132, 132, 149, 149, 154, 154, 163, 163, 173, 173, 182, 182, 186, 186, 205, 205, 225, 225, 228, 228, 251, 251, 273, 273, 287, 287, 324, 324, 338, 338, 359, 359, 364, 364, 372, 372, 383, 383, 402, 402, 413, 413, 420, 420, 432, 432, 451, 451, 462, 462, 474, 474, 493, 493, 500, 500, 536, 536, 551, 551, 561, 561, 586, 586, 594, 594, 615, 615, 650, 650, 675, 675], "q = (1/2, 1/2, 1/2)": [86, 86, 98, 98, 100, 100, 103, 103, 112, 112, 116, 116, 134, 134, 135, 135, 157, 157, 159, 159, 160, 160, 185, 185, 192, 192, 205, 205, 224, 224, 233, 233, 267, 267, 272, 272, 284, 284, 303, 303, 341, 341, 357, 357, 365, 365, 374, 374, 384, 384, 405, 405, 411, 411, 431, 431, 442, 442, 456, 456, 464, 464, 476, 476, 485, 485, 486, 486, 537, 537, 548, 548, 556, 556, 582, 582, 609, 609, 639, 639, 639, 639, 646, 646], "q = (1/2, 0, 1/2)": [89, 89, 93, 93, 101, 101, 105, 105, 106, 106, 117, 117, 124, 124, 146, 146, 153, 153, 162, 162, 169, 169, 174, 174, 182, 182, 217, 217, 218, 218, 251, 251, 263, 263, 274, 274, 278, 278, 303, 303, 337, 337, 347, 347, 363, 363, 394, 394, 398, 398, 399, 399, 417, 417, 422, 422, 424, 424, 457, 457, 468, 468, 476, 476, 480, 480, 491, 491, 537, 537, 548, 548, 558, 558, 579, 579, 610, 610, 636, 636, 641, 641, 648, 648], "q = (0, 1/2, 1/2)": [90, 90, 90, 90, 92, 92, 95, 95, 111, 111, 117, 117, 133, 133, 142, 142, 154, 154, 164, 164, 168, 168, 184, 184, 196, 196, 199, 199, 223, 223, 243, 243, 246, 246, 274, 274, 275, 275, 319, 319, 339, 339, 348, 348, 372, 372, 373, 373, 390, 390, 399, 399, 420, 420, 437, 437, 455, 455, 456, 456, 465, 465, 476, 476, 485, 485, 495, 495, 538, 538, 558, 558, 568, 568, 570, 570, 595, 595, 616, 616, 624, 624, 646, 646]}, "dispersion_cm-1": {"(ζ, 0, 0)": {"ζ = 0": [0, 0, 0, 77, 87, 96, 98, 98, 99, 106, 106, 123, 130, 135, 139, 151, 160, 166, 170, 176, 177, 181, 181, 182, 196, 201, 203, 219, 221, 225, 232, 244, 245, 253, 264, 276, 285, 298, 311, 330, 335, 336, 341, 348, 367, 369, 376, 379, 388, 389, 394, 402, 412, 413, 414, 425, 433, 443, 451, 455, 463, 471, 474, 483, 486, 490, 492, 514, 535, 548, 552, 563, 569, 575, 577, 578, 599, 607, 616, 622, 632, 640, 644, 648], "ζ = 1/4*": [40, 42, 89, 92, 93, 96, 97, 104, 106, 109, 110, 122, 130, 134, 135, 145, 155, 156, 166, 169, 174, 177, 182, 187, 189, 198, 204, 218, 225, 227, 235, 243, 244, 251, 256, 267, 288, 300, 319, 325, 336, 336, 349, 356, 356, 367, 378, 384, 391, 397, 400, 400, 403, 409, 410, 414, 434, 436, 451, 459, 461, 466, 472, 482, 484, 492, 496, 511, 537, 542, 545, 553, 560, 579, 588, 598, 598, 604, 609, 611, 643, 646, 648, 670], "ζ = 1/2": [66, 69, 88, 97, 99, 103, 107, 108, 109, 125, 125, 128, 130, 132, 135, 138, 147, 152, 155, 168, 175, 176, 181, 187, 190, 199, 203, 205, 211, 225, 239, 240, 249, 252, 260, 262, 290, 298, 316, 333, 335, 339, 346, 365, 366, 368, 372, 376, 382, 397, 397, 398, 408, 409, 412, 422, 424, 431, 451, 456, 463, 468, 472, 480, 483, 495, 496, 509, 530, 539, 544, 549, 567, 587, 589, 590, 591, 595, 613, 624, 642, 644, 665, 684]}, "(0, ζ, 0)": {"ζ = 0": [0, 0, 0, 77, 87, 96, 98, 98, 99, 106, 106, 123, 131, 135, 138, 151, 160, 170, 170, 173, 177, 181, 181, 182, 196, 201, 203, 219, 220, 221, 225, 244, 245, 253, 261, 276, 285, 300, 311, 331, 335, 335, 341, 355, 367, 369, 374, 388, 388, 394, 395, 402, 412, 414, 415, 433, 435, 442, 455, 463, 471, 474, 476, 478, 486, 490, 496, 513, 535, 548, 549, 552, 563, 569, 576, 577, 578, 599, 611, 616, 622, 632, 648, 665], "ζ = 1/4*": [22, 26, 45, 67, 75, 94, 98, 99, 100, 111, 118, 124, 131, 135, 141, 149, 156, 159, 167, 174, 176, 179, 182, 183, 191, 207, 208, 216, 217, 222, 229, 232, 245, 266, 269, 271, 284, 297, 316, 331, 334, 335, 341, 352, 357, 372, 377, 386, 392, 393, 399, 402, 409, 415, 417, 431, 437, 445, 453, 459, 469, 472, 475, 477, 487, 493, 496, 511, 537, 545, 552, 552, 564, 567, 577, 577, 581, 596, 612, 616, 622, 630, 650, 661], "ζ = 1/2": [44, 44, 51, 51, 88, 88, 98, 98, 103, 103, 123, 123, 136, 136, 143, 143, 154, 154, 166, 166, 179, 179, 180, 180, 199, 199, 212, 212, 217, 217, 234, 234, 253, 253, 278, 278, 287, 287, 329, 329, 332, 332, 341, 341, 365, 365, 382, 382, 391, 391, 403, 403, 416, 416, 420, 420, 446, 446, 452, 452, 469, 469, 476, 476, 489, 489, 504, 504, 541, 541, 553, 553, 565, 565, 578, 578, 588, 588, 614, 614, 626, 626, 654, 654]}, "(0, 0, ζ)": {"ζ = 0": [0, 0, 0, 77, 87, 96, 98, 98, 99, 106, 106, 123, 130, 135, 140, 153, 160, 166, 170, 174, 177, 181, 181, 182, 196, 202, 203, 219, 221, 222, 225, 244, 246, 253, 261, 276, 285, 298, 311, 330, 335, 341, 341, 348, 367, 369, 379, 384, 388, 392, 394, 411, 413, 414, 425, 433, 442, 445, 451, 455, 463, 471, 474, 481, 486, 490, 492, 526, 535, 548, 551, 552, 563, 569, 577, 578, 584, 599, 615, 616, 622, 632, 644, 650], "ζ = 1/4*": [39, 43, 75, 91, 91, 94, 97, 98, 102, 106, 106, 125, 128, 132, 140, 154, 155, 161, 162, 167, 173, 174, 181, 195, 202, 205, 208, 210, 215, 225, 226, 243, 252, 252, 257, 266, 283, 291, 313, 325, 334, 334, 344, 347, 369, 370, 379, 381, 393, 402, 403, 407, 415, 417, 425, 434, 438, 443, 452, 461, 466, 474, 474, 478, 485, 486, 489, 516, 537, 540, 555, 561, 563, 568, 575, 576, 589, 593, 614, 615, 625, 629, 645, 649], "ζ = 1/2": [73, 73, 81, 81, 101, 101, 103, 103, 110, 110, 119, 119, 134, 134, 140, 140, 149, 149, 156, 156, 174, 174, 186, 186, 204, 204, 210, 210, 226, 226, 228, 228, 249, 249, 269, 269, 277, 277, 319, 319, 336, 336, 349, 349, 362, 362, 381, 381, 396, 396, 406, 406, 423, 423, 434, 434, 436, 436, 464, 464, 471, 471, 476, 476, 478, 478, 497, 497, 538, 538, 560, 560, 564, 564, 571, 571, 595, 595, 614, 614, 626, 626, 646, 646]}}, "density_of_states": {"bin_width_cm-1": 40, "percent_of_modes": [0, 2, 10, 10, 8, 7, 6, 3, 6, 8, 8, 8, 5, 5, 6, 4, 4, 0]}, "mean_frequency_cm-1": 337, "mean_frequency_by_element_cm-1": {"Cu": 234, "In": 166, "O": 439}, "debye_temperature_of_the_mean_frequency_K": 646, "widest_gap_cm-1": 0, "zero_point_energy_meV_per_atom": 62.6, "vibrational_free_energy_meV_per_atom": {"50 K": 62, "100 K": 61, "200 K": 51, "298 K": 34, "600 K": -55, "1000 K": -229}, "vibrational_entropy_J_per_K_mol_atoms": {"50 K": 1.3, "100 K": 5.0, "200 K": 13.2, "298 K": 20.2, "600 K": 35.4, "1000 K": 47.7}, "isochoric_heat_capacity_J_per_K_mol_atoms": {"50 K": 3.0, "100 K": 8.1, "200 K": 15.6, "298 K": 19.6, "600 K": 23.3, "1000 K": 24.3}, "isochoric_specific_heat_at_298_K_J_per_g_K": 0.413, "mean_on_site_force_constant_N_per_m": {"Cu": 280, "In": 234, "O": 199}, "rms_displacement_along_one_axis_at_298_K_Å": {"Cu": 0.074, "In": 0.068, "O": 0.078}, "rms_displacement_along_one_axis_at_0_K_Å": {"Cu": 0.039, "In": 0.033, "O": 0.054}, "rms_displacement_by_axis_at_298_K_Å": {"Cu": {"a": 0.062, "b": 0.083, "c": 0.075}, "In": {"a": 0.075, "b": 0.063, "c": 0.063}, "O": {"a": 0.074, "b": 0.079, "c": 0.079}}}, "structure": {"cell": {"a": 6.11, "b": 10.066, "c": 5.894, "beta": 110.75}, "sites": [["Cu", "2a", 0, 0, 0], ["Cu", "4e", 0.0242, 0.1922, 0.4954], ["In", "2d", 0.5, 0, 0.5], ["In", "4e", 0.4496, 0.6671, 0.477], ["O", "4e", 0.0197, 0.6511, 0.3353], ["O", "4e", 0.2975, 0.6561, 0.0792], ["O", "4e", 0.3227, 0.0128, 0.1031], ["O", "4e", 0.3522, 0.1724, 0.6242]], "relaxed_in": "r²SCAN", "starting_structure": "a calculated one from the Materials Project"}, "ground_state": {"method": "r²SCAN", "program": "dft", "energy_above_hull_meV_per_atom": 32, "magnetic_order": "antiferromagnetic"}, "notes_on_the_results": {"notes": ["The zone's boundary is listed only where a wave doubles the cell. The softest mode there has 51% of its kinetic energy on In, 30% on Cu and 19% on O.", "The spectrum has no gap wider than 6 cm⁻¹.", "The forces are those of its calculated antiferromagnetic order at 0 K.", "The remaining notes are on the crystal's structure and ground state.", "Without a U, the gap in r²SCAN of a compound with moments on an open d shell can be several times too narrow."]}, "run_times": {"this_property": ["r²SCAN single point, 200 runs (spin-polarised): from 72 s (56 atoms, 72 k-points) to 10 min (112 atoms, 36 k-points) on 16 vCPUs (AMD EPYC), summing to 18 h.", "PBEsol+U single point, 4 runs (56 atoms, spin-polarised): from 15 s (16 k-points) to 40 s (64 k-points) on 16 vCPUs (AMD EPYC), summing to 1.8 min.", "PBEsol+U search for the lowest filling of the orbitals (56 atoms, 4 k-points, spin-polarised, light settings): 79 s on 4 vCPUs (AMD EPYC).", "PBEsol+U relaxation (56 atoms, 45 k-points, spin-polarised, 6 steps): 53 s on 16 vCPUs (AMD EPYC).", "PBEsol+U single point with band energies, 3 runs (56 atoms, 72 k-points, spin-polarised): from 45 s (bands at 15 k-points) to 88 s (bands at 85 k-points) on 16 vCPUs (AMD EPYC), summing to 3.6 min.", "PBEsol+U DFPT permittivity and Born charges with their ground state (56 atoms, 45 k-points, further k-points of its own for the field's response, spin-polarised): 4.2 min on 16 vCPUs (AMD EPYC).", "phonopy, phonon spectrum and thermal properties from given force constants (28 atoms): 9 s on 4 vCPUs (AMD EPYC).", "phonopy, phonon density of states from given force constants (28 atoms): 4 s on 4 vCPUs (AMD EPYC).", "phonopy, phonon dispersion from given force constants (28 atoms): 2 s on 4 vCPUs (AMD EPYC).", "Together these used 298 vCPU-hours."]}}